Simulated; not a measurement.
{"formula": "AgInGeS4", "space_group": "I-4", "property": "band gap under pressure", "method": {"name": "r²SCAN, from cells of slightly less and more volume with the shape and atoms relaxed, at 0 K", "program": "dft", "known_error": "In our tests of r²SCAN on nine mostly stiff crystals without moments, the gap's dE/d ln V was on average 1.0 eV from the measured one and its dE/dP 7 meV per GPa, though a soft crystal's error per GPa can be many times that."}, "notes": ["The remaining notes are on the crystal's structure and ground state.", "r²SCAN puts Cu's and Ag's filled d levels too high, so such a compound's gap is typically 0.6 to 1.1 eV too narrow, and can close."], "structure": {"cell": {"a": 5.607, "c": 10.465}, "sites": [["Ag", "2a", 0, 0, 0], ["In", "2c", 0, 0.5, 0.25], ["Ge", "2b", 0, 0, 0.5], ["S", "8g", 0.2065, 0.2424, 0.6277]], "relaxed_in": "r²SCAN", "starting_structure": "a calculated one, made by putting other elements into a structure from the Materials Project or the Crystallography Open Database and relaxing it with the learned potential PET-OMat"}, "values": {"gap_slope_with_pressure_meV_per_GPa": 60.1, "gap_slope_with_log_volume_eV": -2.11, "least_direct_gap_slope_with_log_volume_eV": -1.46, "hydrostatic_bulk_modulus_GPa": 35.1}, "ground_state": {"method": "r²SCAN", "program": "dft", "energy_above_hull_meV_per_atom": 0, "band_gap_eV": 1.9, "magnetic_order": "none"}, "notes_on_the_results": {"notes": ["With 2% less and more volume (steps of 0.02 in ln V), and the shape and atoms relaxed, the pressure changes by +0.74 and −0.66 GPa, which is a bulk modulus of 35.1 GPa. Each 1% of volume changes a by 0.35% and c by 0.30%.", "The r²SCAN gap changes by +42 meV when squeezed and by −42 meV when stretched, so dE/d ln V is −2.11 eV and dE/dP is 60.1 meV per GPa.", "The least direct gap changes by +29 meV when squeezed and by −29 meV when stretched, so its dE/d ln V is −1.46 eV and its dE/dP is 41.6 meV per GPa."]}, "run_times": {"this_property": ["r²SCAN relaxation in a fixed cell, 7 runs (7 atoms, 245 k-points): from 6 s (1 step) to 12 s (4 steps) on 16 vCPUs (AMD EPYC), summing to 62 s.", "r²SCAN single point with band energies, 3 runs (7 atoms, 4×4×4 k-mesh): from 9 s (bands at 26 k-points) to 11 s (bands at 46 k-points) on 4 vCPUs (AMD EPYC), summing to 31 s.", "Together these used 19 vCPU-minutes."]}}